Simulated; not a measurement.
{"formula": "Cu(OH)Cl", "space_group": "P2_1/c", "property": "magnetic ordering temperature, exchange couplings and magnons", "method": {"name": "r²SCAN+U+rVV10 (U = 3 eV on Cu) fit to collinear orders' energies, with a classical Monte Carlo", "program": "The DFT code and UppASD 6.0.2", "known_error": "Our tests had too few crystals with such spins to give its error."}, "notes": ["These values belong to the calculated collinear order, which may well not be the real one, and another order would have others.", "The couplings are from the energies of collinear orders, with the relaxed crystal held. 25 runs were made, in cells of up to 32 atoms. The k-meshes have 24 to 48 points.", "Without a U, this fit gave KCuF₃ five times its measured temperature, so with spins on Cu its temperatures may be far too high.", "The Curie–Weiss temperature is much rougher than an ordering temperature, and can have the wrong sign where couplings compete.", "A coupling's neighbours are the number of such pairs that an atom of its first site has, on average.", "With the same couplings, quantum spins S would have mean-field and Curie–Weiss temperatures (S + 1)/S times as large as these classical ones.", "With a U the couplings and magnons may still be too strong. Classical spins order too low, which can hide that in the temperature.", "The remaining notes are on the crystal's structure and ground state.", "In our tests on ten oxides and oxychlorides of divalent Cu, the gap in r²SCAN with a U missed measured ones by 0.4 eV on average, and was from 1.0 too narrow to 0.4 too wide.", "r²SCAN+U+rVV10 can choose the wrong magnetic order, or give one to a crystal that really has none."], "caution": "Some of these results are doubtful; see the notes after them.", "values": {"neel_temperature_K": null, "mean_field_temperature_K": null, "curie_weiss_temperature_K": -56, "model_keeps_the_order": null, "magnon_bandwidth_meV": null, "mean_spins_with_what_they_induce_μB": {"Cu": 1.0}, "chief_couplings": [{"pair": "Cu–Cu", "distance_Å": 3.02, "neighbours": 1, "spins": "parallel", "J_meV": -3.06}, {"pair": "Cu–Cu", "distance_Å": 3.3, "neighbours": 2, "spins": "opposed", "J_meV": -2.77}, {"pair": "Cu–Cu", "distance_Å": 3.3, "neighbours": 1, "spins": "parallel", "J_meV": 0.35}, {"pair": "Cu–Cu", "distance_Å": 3.33, "neighbours": 2, "spins": "opposed", "J_meV": -2.39}, {"pair": "Cu–Cu", "distance_Å": 5.78, "neighbours": 2, "spins": "parallel", "J_meV": -0.14}, {"pair": "Cu–Cu", "distance_Å": 5.97, "neighbours": 1, "spins": "opposed", "J_meV": -1.22}]}, "structure": {"cell": {"a": 6.236, "b": 6.618, "c": 5.53, "beta": 118.31}, "sites": [["Cu", "4e", 0.0261, 0.1142, 0.2788], ["O", "4e", 0.1218, 0.6481, 0.9673], ["H", "4e", 0.2993, 0.66, 0.0664], ["Cl", "4e", 0.3131, 0.0904, 0.1315]], "relaxed_in": "r²SCAN+U+rVV10 (U = 3 eV on Cu)", "starting_structure": "a calculated one from the Materials Project"}, "ground_state": {"method": "r²SCAN+U+rVV10", "program": "dft", "energy_above_hull_meV_per_atom": 0, "magnetic_order": "antiferromagnetic"}, "notes_on_the_results": {"notes": ["They are fitted to E = −Σ J e·e over pairs of unit vectors, so a positive J favours parallel spins. There are 16 couplings, out to 6.6 Å, which take in those of longer bonds. Of the couplings, 10 are too small to tell from none, and taken as none. The fit misses the energies by 0.14 meV per spin, where those energies span 12 meV per spin. So large a misfit could hide weak couplings that matter, so the results are rough.", "All of one atom's couplings add up to: Cu +8.55 meV. In such a sum each counts as positive where it favours this order. In the model, parallel spins lie 12 meV per spin above this order, with the structure held.", "Cooled in UppASD, the model ends in a spiral or canted state, 0.11 meV per spin below this order. That gain is 2.6% of the cooled state's energy. In that state the Cu–Cu pairs at 3.02 Å that are parallel in this order have a mean cosine of +0.38, and the Cu–Cu pairs at 3.33 Å that are opposed in this order have a mean cosine of −0.79. The gain is under twice what the fit misses its own energies by, so it doesn't show which state is really lower.", "In a classical Monte Carlo (UppASD) the cooled state orders at 14 K, against 34 K in mean field. Since that state isn't the collinear order that was calculated, neither of its temperatures is given as a value.", "The remaining notes are on the crystal's structure and ground state.", "Learned potentials relaxed some other structures of this formula and put them higher, and DFT didn't calculate them, so one may still be lower."]}, "run_times": {"this_property": ["r²SCAN+U+rVV10 single point, 22 runs (spin-polarised): from 11 s (32 atoms, 24 k-points) to 21 s (32 atoms, 32 k-points) on 16 vCPUs (AMD EPYC), summing to 5.3 min.", "r²SCAN+U+rVV10 single point, 3 runs (16 atoms, 48 k-points, spin-polarised): 20 to 31 s each on 4 vCPUs (AMD EPYC), summing to 81 s.", "UppASD, classical Heisenberg Monte Carlo temperature scan with the model's ground state (8 spins and 36 couplings per cell, supercells of some thousands of spins): 90 s on 16 vCPUs (Intel Xeon).", "Together these used 1.9 vCPU-hours."]}}